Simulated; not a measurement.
{"material": "amorphous Al₀.₅Ti₀.₅O₁.₅N₀.₁₇ on monolayer WSe₂", "family": "amorphous insulators on monolayer channels", "design": {"channel": "WSe2", "host": "Al", "guest": "Ti", "share": 0.5, "nitrogen": 0.1}, "what": "one periodic stack of amorphous Al₀.₅Ti₀.₅O₁.₅N₀.₁₇ and monolayer WSe₂, with two interfaces", "formula": "Al25Ti25W12H8N9O78Se24", "method": "A stack is periodic, with one perfect trigonal prismatic sheet of 12 formula units between the two faces of a film of the insulator. The film was melted and quenched alone by the learned potential PET-MAD, with every mass set to 25 u, and four hydrogens on each face, which extra anions balance (two H₂O in an oxide). Restraints kept it within 21 Å, the anions apart, and each hydrogen on an anion near its face. That potential, with D3's dispersion, laid the sheet on the film and set the stack's height. Then r²SCAN+rVV10 relaxed its atoms for up to about eight steps at Γ, and r²SCAN at one other k-point lined up the sheet and the film's middle by the potentials at their atoms. The insulator's edges are medians over 6 cells of the glass alone, which PET-MAD quenched and r²SCAN relaxed. They are from PBE0 with 1/ε∞ of exact exchange, in one snapshot of PET-MAD's zero-point and 300 K vibrations. The sheet is cut from the 2H crystal, as r²SCAN+rVV10 relaxes that. Its edges are the free sheet's in HSE06, each moved as spin–orbit coupling moves r²SCAN's. The code is our DFT code, but for the crystal, the spin–orbit shifts and the glass's ε∞, which are VASP's.", "check_against_measurements": {"summary": "This method failed its check, against 20 barriers for holes by photoemission on MoS₂ and WS₂ of one or more layers. A change of insulator was 1.31 eV off (root mean square), where 0.5 was allowed and predicting no change gives 1.28. The values were 1.0 eV off, and the worst, one each of TiO₂ and ZnO, 2.5 eV. Three changes of channel on silica were 0.95 eV off, against 0.57. Six conduction edges by internal photoemission were from 0.4 eV too low to 1.4 eV too high. These figures are from before hydrogen was tethered to the anions in the melt. The channel's gap, which the barrier for electrons subtracts, is unchecked, as are the density, the permittivity and the bonds.", "properties": {}}, "caveats": ["The barriers rest on the dipoles of the film's faces, which the potential and the assumed amount of hydrogen set, and the standard errors leave that out. The potential feels no long-range field, and nothing keeps a film unpolarised. So a stack's barriers are for the film's middle, between faces whose own can differ by 2 eV. An insulator that is grown on a sheet may meet it quite differently, and its screening of the sheet's gap isn't included.", "A stack has a gap if r²SCAN gives it over 0.3 eV at its one k-point. The others are averaged in, and the mean is unsound if they are the majority.", "By our own rule, a cell is partly crystallised if its cations' strongest Bragg peak is over half a perfect crystal's. Glassy ones have 0.15 to 0.4 of it, and some lie between.", "The hybrid's gaps of these glasses can miss those of real films by about 2 eV either way. Silica's is 9.9 eV against a measured 8.9 (Afanas'ev and Stesmans, 2000).", "The quick quench leaves defects in some films, such as molecules of water, or silicon with under four anions."], "this_stack": {"electron_barrier_ev": -0.025, "hole_barrier_ev": 3.13, "r2scan_gap_at_one_k_point_ev": 1.141}, "mean_of_all_stacks": {"electron_barrier_ev": 0.276, "hole_barrier_ev": 2.832, "percent_with_a_gap": 100.0}, "partly_crystallised": false, "strongest_bragg_peak_of_the_cations": 0.371, "closest_pair_across_without_hydrogen": {"atoms": "Se–O", "angstrom": 3.03}, "hydrogens_on_no_anion": 0, "oxygens_with_two_or_more_hydrogens": 1, "quench_ps": 14.4, "structure_from_learned_potential": {"lattice_angstrom": [[11.424, 0.0, 0.0], [-5.712, 9.894, 0.0], [0.0, 0.0, 26.404]], "sites_fractional": [["W", 0.1572, 0.677, 0.056], ["Se", 0.8241, 0.3437, 0.9922], ["Se", 0.8246, 0.344, 0.1186], ["W", 0.3247, 0.0117, 0.0562], ["Se", 0.9912, 0.6771, 0.9926], ["Se", 0.9905, 0.6769, 0.1187], ["W", 0.1592, 0.1771, 0.056], ["Se", 0.8245, 0.8437, 0.9928], ["Se", 0.8255, 0.8448, 0.1189], ["W", 0.3249, 0.5102, 0.0561], ["Se", 0.9922, 0.1772, 0.9939], ["Se", 0.9907, 0.1781, 0.1178], ["W", 0.4914, 0.8441, 0.0561], ["Se", 0.1595, 0.5118, 0.9927], ["Se", 0.1576, 0.5103, 0.1187], ["W", 0.4919, 0.344, 0.0559], ["Se", 0.1584, 0.0108, 0.9927], ["Se", 0.1573, 0.0101, 0.1188], ["W", 0.6589, 0.6768, 0.0561], ["Se", 0.3251, 0.3438, 0.9929], ["Se", 0.3247, 0.3435, 0.119], ["W", 0.8236, 0.0098, 0.0559], ["Se", 0.4923, 0.6769, 0.9938], ["Se", 0.4918, 0.6774, 0.119], ["W", 0.6578, 0.1776, 0.0557], ["Se", 0.3238, 0.8452, 0.9942], ["Se", 0.3242, 0.844, 0.119], ["W", 0.8241, 0.5101, 0.0555], ["Se", 0.4911, 0.1773, 0.9927], ["Se", 0.4918, 0.1777, 0.1191], ["W", 0.9913, 0.8439, 0.0557], ["Se", 0.6578, 0.5104, 0.9926], ["Se", 0.6586, 0.5104, 0.119], ["W", 0.9911, 0.3454, 0.0553], ["Se", 0.6572, 0.0099, 0.9927], ["Se", 0.658, 0.011, 0.1189], ["O", 0.2095, 0.4591, 0.5508], ["Al", 0.0338, 0.3949, 0.6448], ["Ti", 0.2819, 0.5549, 0.402], ["N", 0.9142, 0.725, 0.5279], ["O", 0.13, 0.6752, 0.5368], ["Al", 0.5864, 0.2843, 0.5236], ["Al", 0.1978, 0.7899, 0.5874], ["O", 0.9526, 0.1574, 0.7859], ["Al", 0.0275, 0.063, 0.2783], ["O", 0.389, 0.6004, 0.7465], ["O", 0.9529, 0.9474, 0.6022], ["O", 0.4452, 0.0989, 0.7175], ["O", 0.6372, 0.2341, 0.466], ["O", 0.2891, 0.9291, 0.4768], ["O", 0.0378, 0.2319, 0.4979], ["O", 0.9107, 0.8875, 0.2865], ["Ti", 0.3698, 0.8743, 0.4294], ["O", 0.7854, 0.6733, 0.6162], ["Ti", 0.4254, 0.3654, 0.4412], ["Ti", 0.8958, 0.963, 0.6621], ["Ti", 0.1365, 0.9526, 0.7041], ["Ti", 0.7967, 0.006, 0.8175], ["O", 0.4135, 0.2154, 0.8004], ["Ti", 0.1189, 0.282, 0.5626], ["N", 0.3599, 0.9089, 0.6151], ["O", 0.0496, 0.7181, 0.4486], ["Al", 0.2254, 0.2343, 0.6578], ["O", 0.9351, 0.6394, 0.3481], ["O", 0.9495, 0.3425, 0.7048], ["O", 0.0623, 0.7458, 0.6313], ["O", 0.9585, 0.1581, 0.3065], ["O", 0.0857, 0.0051, 0.475], ["O", 0.3654, 0.0061, 0.8655], ["O", 0.9158, 0.5817, 0.7065], ["N", 0.5571, 0.98, 0.4182], ["O", 0.7204, 0.0334, 0.3448], ["O", 0.4701, 0.3347, 0.5012], ["Al", 0.8161, 0.6636, 0.7143], ["Al", 0.9596, 0.7942, 0.594], ["Al", 0.2303, 0.6084, 0.5125], ["O", 0.4109, 0.7753, 0.9008], ["O", 0.4456, 0.1441, 0.5643], ["N", 0.268, 0.9365, 0.3746], ["O", 0.7052, 0.5981, 0.3278], ["O", 0.6446, 0.0015, 0.852], ["Ti", 0.9132, 0.5738, 0.4965], ["O", 0.841, 0.084, 0.689], ["Al", 0.5915, 0.6239, 0.368], ["Ti", 0.0143, 0.255, 0.3651], ["O", 0.1737, 0.0336, 0.7622], ["O", 0.1429, 0.5989, 0.7583], ["O", 0.2418, 0.7076, 0.3885], ["Ti", 0.6763, 0.8985, 0.4198], ["O", 0.644, 0.6106, 0.6946], ["Ti", 0.5391, 0.0415, 0.5875], ["O", 0.6726, 0.3464, 0.718], ["O", 0.728, 0.7963, 0.3746], ["Al", 0.6308, 0.6839, 0.631], ["O", 0.9299, 0.1554, 0.8748], ["Ti", 0.19, 0.065, 0.3764], ["O", 0.7007, 0.852, 0.6543], ["O", 0.679, 0.9271, 0.7603], ["Ti", 0.4632, 0.9215, 0.8595], ["O", 0.3341, 0.4559, 0.4445], ["Ti", 0.0982, 0.7503, 0.3821], ["O", 0.8192, 0.5157, 0.4377], ["O", 0.1607, 0.4243, 0.3604], ["Al", 0.2953, 0.5512, 0.6137], ["N", 0.0988, 0.8181, 0.826], ["O", 0.0644, 0.0972, 0.2149], ["O", 0.92, 0.4082, 0.5155], ["Al", 0.7332, 0.6219, 0.5506], ["O", 0.5051, 0.4551, 0.7737], ["O", 0.1625, 0.5758, 0.6473], ["Ti", 0.6333, 0.603, 0.83], ["O", 0.5838, 0.4888, 0.4051], ["O", 0.3692, 0.7315, 0.4742], ["Al", 0.2026, 0.7652, 0.7817], ["O", 0.2219, 0.2049, 0.5861], ["Al", 0.2818, 0.0837, 0.587], ["Ti", 0.2537, 0.0563, 0.8269], ["O", 0.0198, 0.8773, 0.379], ["Ti", 0.6904, 0.1861, 0.4122], ["O", 0.4916, 0.4585, 0.8709], ["Al", 0.2139, 0.4925, 0.7671], ["O", 0.6869, 0.3122, 0.3645], ["O", 0.1575, 0.9204, 0.5638], ["Ti", 0.3655, 0.3482, 0.829], ["O", 0.5999, 0.0506, 0.6529], ["O", 0.9619, 0.2672, 0.593], ["O", 0.1702, 0.3452, 0.7339], ["O", 0.6785, 0.2165, 0.5636], ["O", 0.2476, 0.072, 0.6541], ["O", 0.6091, 0.6746, 0.5604], ["O", 0.0659, 0.1181, 0.6862], ["N", 0.8889, 0.26, 0.4122], ["O", 0.4811, 0.8414, 0.7071], ["N", 0.2156, 0.412, 0.8297], ["O", 0.0711, 0.1497, 0.399], ["O", 0.1754, 0.099, 0.3131], ["O", 0.9356, 0.8425, 0.7], ["O", 0.885, 0.4202, 0.628], ["O", 0.7935, 0.6653, 0.7797], ["O", 0.444, 0.6309, 0.3674], ["Al", 0.9083, 0.7737, 0.8275], ["O", 0.3915, 0.3248, 0.6893], ["Ti", 0.7449, 0.4863, 0.3755], ["O", 0.7772, 0.6709, 0.8719], ["O", 0.3345, 0.2096, 0.4051], ["Al", 0.0933, 0.6625, 0.6864], ["O", 0.8251, 0.0028, 0.4529], ["Al", 0.8465, 0.3245, 0.5724], ["Al", 0.0787, 0.2249, 0.8366], ["Ti", 0.521, 0.7667, 0.5248], ["O", 0.8794, 0.9138, 0.8283], ["O", 0.1843, 0.3674, 0.6368], ["N", 0.2083, 0.1752, 0.8537], ["Al", 0.9906, 0.3515, 0.4676], ["Ti", 0.1107, 0.8702, 0.4936], ["Al", 0.6631, 0.9621, 0.6922], ["Al", 0.9981, 0.0883, 0.4585], ["Al", 0.8332, 0.4039, 0.6927], ["Al", 0.9963, 0.2132, 0.7228], ["O", 0.3797, 0.8184, 0.8004], ["Ti", 0.4614, 0.5089, 0.711], ["O", 0.3643, 0.6842, 0.5672], ["O", 0.7223, 0.4672, 0.5345], ["Ti", 0.3995, 0.9358, 0.6834], ["Al", 0.5017, 0.7767, 0.7691], ["O", 0.6046, 0.7639, 0.4656], ["N", 0.2094, 0.8338, 0.7162], ["O", 0.447, 0.5793, 0.6443], ["O", 0.5698, 0.7155, 0.8197], ["Ti", 0.8679, 0.7786, 0.3383], ["O", 0.5818, 0.9351, 0.5476], ["O", 0.1376, 0.5067, 0.4588], ["Ti", 0.4949, 0.2651, 0.7343], ["H", 0.1414, 0.1837, 0.2075], ["H", 0.3135, 0.9432, 0.3404], ["H", 0.8029, 0.0683, 0.3227], ["H", 0.6412, 0.9871, 0.3238], ["H", 0.4586, 0.7282, 0.8915], ["H", 0.9263, 0.1352, 0.9104], ["H", 0.2353, 0.4677, 0.8621], ["H", 0.1139, 0.7929, 0.8619]]}, "structure_after_r2scan": {"lattice_angstrom": [[11.424, 0.0, 0.0], [-5.712, 9.894, 0.0], [0.0, 0.0, 26.404]], "sites_fractional": [["W", 0.2127, 0.7551, 0.0539], ["Se", 0.8787, 0.4214, 0.9905], ["Se", 0.8785, 0.4216, 0.1173], ["W", 0.379, 0.0889, 0.0543], ["Se", 0.0459, 0.7552, 0.9905], ["Se", 0.0456, 0.7553, 0.1169], ["W", 0.2129, 0.2544, 0.0543], ["Se", 0.8793, 0.9214, 0.9902], ["Se", 0.8792, 0.9214, 0.1173], ["W", 0.3783, 0.5874, 0.0543], ["Se", 0.047, 0.256, 0.9911], ["Se", 0.0452, 0.2553, 0.1168], ["W", 0.5459, 0.922, 0.054], ["Se", 0.2114, 0.5872, 0.9912], ["Se", 0.212, 0.5885, 0.1174], ["W", 0.5458, 0.4219, 0.0543], ["Se", 0.213, 0.0886, 0.9906], ["Se", 0.2124, 0.0877, 0.1175], ["W", 0.7139, 0.7547, 0.054], ["Se", 0.3787, 0.4211, 0.991], ["Se", 0.3788, 0.4212, 0.1176], ["W", 0.8785, 0.0873, 0.0538], ["Se", 0.5471, 0.7541, 0.9917], ["Se", 0.5463, 0.7548, 0.1171], ["W", 0.7126, 0.2548, 0.0539], ["Se", 0.3796, 0.9237, 0.9914], ["Se", 0.3792, 0.9217, 0.1174], ["W", 0.8785, 0.5879, 0.0538], ["Se", 0.5456, 0.2553, 0.9908], ["Se", 0.5462, 0.2551, 0.1174], ["W", 0.0459, 0.9224, 0.0539], ["Se", 0.7116, 0.5871, 0.9907], ["Se", 0.7129, 0.5883, 0.1175], ["W", 0.0452, 0.4222, 0.0542], ["Se", 0.7119, 0.0881, 0.9905], ["Se", 0.7127, 0.0881, 0.1172], ["O", 0.1948, 0.44, 0.551], ["Al", 0.0204, 0.3752, 0.6451], ["Ti", 0.271, 0.5374, 0.4032], ["N", 0.9012, 0.706, 0.5282], ["O", 0.1157, 0.656, 0.5371], ["Al", 0.5739, 0.2649, 0.5243], ["Al", 0.1846, 0.7707, 0.5878], ["O", 0.9379, 0.1426, 0.7878], ["Al", 0.015, 0.0435, 0.2783], ["O", 0.3751, 0.5825, 0.7473], ["O", 0.9418, 0.9299, 0.6027], ["O", 0.43, 0.0818, 0.7157], ["O", 0.6251, 0.215, 0.4664], ["O", 0.278, 0.9098, 0.4784], ["O", 0.0254, 0.2138, 0.4982], ["O", 0.8998, 0.8673, 0.2878], ["Ti", 0.3574, 0.8557, 0.4299], ["O", 0.7725, 0.6552, 0.6163], ["Ti", 0.4121, 0.3458, 0.442], ["Ti", 0.8839, 0.9466, 0.6624], ["Ti", 0.1233, 0.931, 0.7035], ["Ti", 0.7835, 0.9873, 0.8187], ["O", 0.397, 0.1975, 0.7984], ["Ti", 0.1055, 0.2626, 0.5627], ["N", 0.3467, 0.8906, 0.6158], ["O", 0.0377, 0.6987, 0.4495], ["Al", 0.2123, 0.214, 0.6574], ["O", 0.9238, 0.6208, 0.3488], ["O", 0.9372, 0.3241, 0.7054], ["O", 0.0501, 0.7289, 0.632], ["O", 0.9467, 0.1386, 0.3071], ["O", 0.0742, 0.9868, 0.4759], ["O", 0.3549, 0.9928, 0.8631], ["O", 0.9027, 0.5628, 0.7062], ["N", 0.5446, 0.9599, 0.4189], ["O", 0.7103, 0.0109, 0.3461], ["O", 0.4572, 0.3152, 0.502], ["Al", 0.8024, 0.6441, 0.7139], ["Al", 0.9467, 0.7761, 0.5945], ["Al", 0.2167, 0.5897, 0.5127], ["O", 0.3814, 0.7559, 0.9023], ["O", 0.4333, 0.1253, 0.565], ["N", 0.2557, 0.9172, 0.3757], ["O", 0.6931, 0.5783, 0.3293], ["O", 0.6285, 0.9765, 0.8533], ["Ti", 0.9023, 0.5552, 0.4974], ["O", 0.8278, 0.0657, 0.6903], ["Al", 0.5805, 0.6049, 0.3696], ["Ti", 0.0027, 0.2357, 0.3655], ["O", 0.1594, 0.0127, 0.7612], ["O", 0.13, 0.581, 0.7587], ["O", 0.2295, 0.6884, 0.3887], ["Ti", 0.6655, 0.8799, 0.4204], ["O", 0.6297, 0.5917, 0.6945], ["Ti", 0.5265, 0.0223, 0.5882], ["O", 0.6592, 0.3291, 0.7186], ["O", 0.7181, 0.7762, 0.3767], ["Al", 0.6181, 0.6661, 0.6314], ["O", 0.9145, 0.1244, 0.8777], ["Ti", 0.1778, 0.0449, 0.3766], ["O", 0.6889, 0.8347, 0.6546], ["O", 0.6652, 0.9098, 0.761], ["Ti", 0.4481, 0.9032, 0.8612], ["O", 0.3217, 0.437, 0.4461], ["Ti", 0.0858, 0.7304, 0.383], ["O", 0.8088, 0.4959, 0.4384], ["O", 0.1498, 0.4054, 0.3619], ["Al", 0.2815, 0.5321, 0.6136], ["N", 0.0866, 0.8002, 0.826], ["O", 0.0493, 0.079, 0.2153], ["O", 0.9072, 0.3885, 0.516], ["Al", 0.7202, 0.6024, 0.551], ["O", 0.4921, 0.4364, 0.7721], ["O", 0.1483, 0.5565, 0.6469], ["Ti", 0.6218, 0.5836, 0.8296], ["O", 0.5721, 0.4697, 0.4069], ["O", 0.3555, 0.7097, 0.4739], ["Al", 0.1915, 0.7473, 0.7825], ["O", 0.2102, 0.1872, 0.5855], ["Al", 0.2688, 0.0647, 0.587], ["Ti", 0.2392, 0.0371, 0.8263], ["O", 0.0084, 0.8583, 0.3808], ["Ti", 0.6786, 0.1679, 0.4126], ["O", 0.4792, 0.4366, 0.8688], ["Al", 0.1999, 0.4741, 0.7685], ["O", 0.6743, 0.2922, 0.3647], ["O", 0.1445, 0.9013, 0.5641], ["Ti", 0.3508, 0.3297, 0.8273], ["O", 0.5882, 0.0323, 0.6532], ["O", 0.9488, 0.2477, 0.5934], ["O", 0.1579, 0.327, 0.7354], ["O", 0.6659, 0.1963, 0.5634], ["O", 0.2316, 0.0532, 0.6537], ["O", 0.596, 0.6557, 0.5609], ["O", 0.0524, 0.1024, 0.6864], ["N", 0.8769, 0.2411, 0.4123], ["O", 0.4684, 0.8225, 0.7074], ["N", 0.1999, 0.393, 0.8314], ["O", 0.0571, 0.1293, 0.3997], ["O", 0.1619, 0.0779, 0.3137], ["O", 0.9223, 0.8236, 0.7001], ["O", 0.8707, 0.3997, 0.6285], ["O", 0.7811, 0.6452, 0.7792], ["O", 0.4335, 0.6125, 0.3686], ["Al", 0.8963, 0.755, 0.827], ["O", 0.3777, 0.3063, 0.6888], ["Ti", 0.7318, 0.4661, 0.3766], ["O", 0.7652, 0.6537, 0.8711], ["O", 0.3226, 0.1912, 0.4052], ["Al", 0.0804, 0.643, 0.6869], ["O", 0.8122, 0.9829, 0.4548], ["Al", 0.8333, 0.3051, 0.5728], ["Al", 0.0626, 0.206, 0.8392], ["Ti", 0.5077, 0.7465, 0.5249], ["O", 0.8671, 0.8946, 0.8261], ["O", 0.1718, 0.3487, 0.637], ["N", 0.1936, 0.1566, 0.8529], ["Al", 0.9784, 0.3331, 0.468], ["Ti", 0.0999, 0.8519, 0.494], ["Al", 0.6505, 0.9435, 0.693], ["Al", 0.9855, 0.0686, 0.4594], ["Al", 0.8199, 0.3847, 0.6933], ["Al", 0.983, 0.1953, 0.7241], ["O", 0.3681, 0.8011, 0.801], ["Ti", 0.4459, 0.4915, 0.711], ["O", 0.349, 0.6652, 0.5669], ["O", 0.7101, 0.4478, 0.5355], ["Ti", 0.3868, 0.9166, 0.6841], ["Al", 0.4897, 0.7599, 0.7704], ["O", 0.5904, 0.7439, 0.4658], ["N", 0.1982, 0.8144, 0.7164], ["O", 0.434, 0.5628, 0.6444], ["O", 0.5581, 0.6954, 0.819], ["Ti", 0.8571, 0.7595, 0.3396], ["O", 0.5677, 0.9144, 0.5483], ["O", 0.1239, 0.4886, 0.4591], ["Ti", 0.4808, 0.2483, 0.7334], ["H", 0.0549, 0.1585, 0.2006], ["H", 0.3047, 0.9261, 0.3422], ["H", 0.7944, 0.0482, 0.3244], ["H", 0.6312, 0.9685, 0.3249], ["H", 0.4288, 0.7058, 0.9004], ["H", 0.9133, 0.085, 0.9103], ["H", 0.2218, 0.4489, 0.8639], ["H", 0.101, 0.7752, 0.862]]}, "definitions": "The barrier for holes is the channel's valence edge less the insulator's, and that for electrons is the insulator's conduction edge less the channel's. By our own rule, the glass's valence edge passes over one filled level for every 20 anions, which in oxides usually puts it 0.2 to 0.7 eV under the highest, and with nitrogen can put it further. Its conduction edge passes over up to as many empty levels that are spread over fewer than ten atoms.", "run_times": ["r²SCAN and HSE06 on the channel in our DFT code, 2 runs (3 to 12 atoms): 24 to 45 s each on 16 vCPUs (AMD EPYC, Intel Xeon).", "melt, quench and vibrations of the glass with PET-MAD, 6 runs (112 atoms): 2,227 to 2,305 s each on 4 vCPUs (AMD EPYC).", "r²SCAN relaxation of the glass in our DFT code, 6 runs (112 atoms): 220 to 938 s each on 16 vCPUs (AMD EPYC).", "levels of the glass in our DFT code, once with HSE06 and twice with dielectric-dependent PBE0, 6 runs (112 atoms): 280 to 652 s each on 16 vCPUs (AMD EPYC).", "melt and quench of the film with PET-MAD, 16 runs (145 atoms): 2,297 to 2,906 s each on 4 vCPUs (AMD EPYC, Intel Xeon).", "relaxation of the sheet on the film with PET-MAD and D3, 16 runs (181 atoms): 449 to 1,106 s each on 4 vCPUs (AMD EPYC, Intel Xeon).", "r²SCAN+rVV10 relaxation of the stack in our DFT code, 16 runs (181 atoms): 94 to 203 s each on 16 vCPUs (AMD EPYC, Intel Xeon)."]}